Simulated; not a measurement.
{"formula": "SiC", "space_group": "R3m", "property": "point defect", "of": {"defect": "As on Si's site", "site": ["Si", "3a", 0, 0, 0.2963]}, "method": {"name": "r²SCAN supercell at one k-point, searched from several starting structures in PBEsol, corrected for its size, and set against HSE06's band edges", "program": "VASP 6.6.1, with our DFT code for the band edges and the permittivity, and pydefect 0.10.1 for the correction", "known_error": "Twenty donors' levels were 0.15 eV from measured ones on average, but the seven deeper than 0.1 eV were 0.4 off and the worst 1.4; formation energies were 0.5 eV off for Schottky and Frenkel pairs, nearly all in halides, and a like calculation of neutral oxygen vacancies was 0.8 eV off."}, "notes": ["The remaining notes are on the crystal's structure and ground state.", "The gap in r²SCAN is typically 20 to 30% too narrow, by our tests."], "caution": "Some of these results are doubtful; see the notes after them.", "values": {"host_band_gap_eV": 2.92, "stable_charges": [1, 0], "transition_levels": [{"charges": "+1/0", "above_valence_band_eV": 2.86, "below_conduction_band_eV": 0.06, "kind": "shallow donor"}], "formation_energy_with_fermi_level_at_valence_band_top_eV": {"+1": 0.12, "0": 2.98}, "formation_energy_with_fermi_level_in_mid_gap_eV": 1.58, "growth_for_these_energies": {"favours_the_defect": "most", "chemical_potentials_from_elements_at_0_K_eV": {"As": 0.0, "Si": -0.6}, "in_equilibrium_with": ["elemental As", "elemental C"]}}, "measured": ["Measured on SiC (4H, P63mc): defect level below the conduction band 66.8 meV (for As, donor, hexagonal site).", "Measured on SiC (4H, P63mc): defect level below the conduction band 127 meV (for As, donor, cubic site).", "Measured on SiC (4H, P63mc): defect level below the conduction band 67 meV (for As, donor, hexagonal site, Hall effect).", "Measured on SiC (4H, P63mc): defect level below the conduction band 127 meV, or 0.127 eV (for As, donor, cubic site)."], "structure": {"cell": {"a": 3.078, "c": 68.004}, "sites": [["Si", "3a", 0, 0, 0], ["Si", "3a", 0, 0, 0.0741], ["Si", "3a", 0, 0, 0.1482], ["Si", "3a", 0, 0, 0.2223], ["Si", "3a", 0, 0, 0.2963], ["Si", "3a", 0, 0, 0.4445], ["Si", "3a", 0, 0, 0.5926], ["Si", "3a", 0, 0, 0.7037], ["Si", "3a", 0, 0, 0.8519], ["C", "3a", 0, 0, 0.0278], ["C", "3a", 0, 0, 0.1019], ["C", "3a", 0, 0, 0.1759], ["C", "3a", 0, 0, 0.25], ["C", "3a", 0, 0, 0.3241], ["C", "3a", 0, 0, 0.4723], ["C", "3a", 0, 0, 0.6205], ["C", "3a", 0, 0, 0.7316], ["C", "3a", 0, 0, 0.8797]], "relaxed_in": "r²SCAN", "starting_structure": "a measured one from the Crystallography Open Database"}, "ground_state": {"method": "r²SCAN", "program": "our DFT code", "energy_above_hull_meV_per_atom": 0, "magnetic_order": "none"}, "notes_on_the_results": {"notes": ["Charges from +1 to −1 were calculated, in a supercell of 162 atoms whose images lie 9.2 Å apart. There, at one mean-value k-point, away from Γ, VASP relaxed twelve defect structures with PBEsol, and then, with r²SCAN, the best at each charge that the defect held. A relaxation stops, often at its first step in the second functional, once it is predicted to gain under 4 meV more in the first or 8 meV in the second, and that gain is counted. One that runs out of steps may have up to 50 meV left. The size correction (after Kumagai and Oba) uses a static permittivity of 9.8 to 10.3 by axis. Of three sites it is on the one that is lowest at a charge of +1, by 0.02 and 0.04 eV in PBEsol. Its other charges were started only there, and on another site its levels may differ. Of the nine sites that Si has, only three were calculated.", "Aligned by the mean electrostatic potential, HSE06's valence-band top lies 0.49 eV below r²SCAN's, and its conduction-band bottom 0.03 eV above r²SCAN's, whose gap is 2.40 eV with the supercell's settings. Unless it is said below, a deep level stays put while those edges move, so its depth changes by that edge's shift.", "The level (+1/0) is shallow: no deeper state of its electron was found by a search that began in PBEsol, and a hydrogen-like model with a calculated band mass of 0.4 free-electron masses binds it by roughly 0.055 eV.", "At a charge of +1, it has 4 C at 1.93 Å, where Si had 4 C at 1.88 Å.", "At a charge of −1 the extra electrons spread widely from each of the search's usual starting structures that settled in PBEsol, whose conduction band lies too low. So four distorted starting structures were relaxed again at a k-point where that band lies 0.35 eV higher. None gave a settled structure with those electrons localised in the gap. A DX centre isn't ruled out.", "With the Fermi level at the valence-band top, the formation energy is 6.59 eV at a charge of −1. By these runs that charge is never stable, and in a larger cell the defect may not keep it.", "Only the nearest neighbours are listed, so longer bonds may be left out. HSE06 often makes so wide a gap too narrow, by a few tenths of an eV or, in the widest, by over 2 eV, so levels may lie further from one edge or both than is given, and one just inside the true gap may be missed. The edges' error also passes into the formation energies of charged states, and of those with a shallow or localised carrier."]}, "run_times": {"this_property": ["Our DFT code, r²SCAN single point (18 atoms, 64 k-points): 4 s on 4 vCPUs (Intel Xeon 6975P-C).", "Our DFT code, HSE06 single point with band energies (18 atoms, 64 k-points, bands at 2 k-points): 58 s on 16 vCPUs (Intel Xeon).", "Our DFT code, r²SCAN single point with band energies (18 atoms, 100 k-points, bands at 4 k-points): 8 s on 4 vCPUs (AMD EPYC).", "Our DFT code, r²SCAN DFPT Γ-point phonons, permittivity and Born charges with their ground state (18 atoms, 64 k-points, further k-points of its own for the field's response): 91 s on 4 vCPUs (Intel Xeon 6975P-C).", "pydefect, finite-size charge corrections, 13 runs: 2 to 4 s each on 4 vCPUs, summing to 40 s.", "Its runs, timed or not, include those on the perfect crystal, and any on an element, but not those behind its hull of competing phases."]}}